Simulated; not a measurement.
{"formula": "Ni2HfSn", "space_group": "Fm-3m", "property": "sound speeds, the Debye temperature, and rough estimates of the thermal conductivity", "method": {"name": "Christoffel's equation for sound, starting from the crystal as relaxed in PBE", "program": "dft", "run_in": "PBE", "by_quantity": ["Debye temperature, longitudinal speed of sound, transverse speed of sound: PBE, from the elastic constants"], "in_general": "The elastic constants, from strained cells in the ground state's own method, give the speeds and the Debye temperature. Cahill's model gives the conductivity of a glass, and Slack's formula a rough one for the crystal, with no scattering calculated and the anharmonicity guessed from Poisson's ratio. In our test on 51 measured crystals, with r²SCAN's elastic constants, Slack's was typically off by a factor of 2.6, either way. The ground state's own program gives the stresses. Our own scripts fit the elastic constants to them, and apply the published formulas."}, "structure": {"cell": {"a": 6.287}, "sites": [["Ni", "8c", 0.25, 0.25, 0.25], ["Hf", "4a", 0, 0, 0], ["Sn", "4b", 0.5, 0.5, 0.5]], "relaxed_in": "PBE", "starting_structure": "a measured one from the Crystallography Open Database"}, "values": {"longitudinal_sound_speed_of_a_polycrystal_in_km/s": 4.43, "shear_sound_speed_of_a_polycrystal_in_km/s": 2.07, "Debye_mean_of_the_sound_speeds_in_km/s": 2.29, "highest_sound_speed_in_any_direction_in_km/s": 4.78, "lowest_sound_speed_in_any_direction_in_km/s": 1.48, "acoustic_impedance_of_a_polycrystal_in_MRayl": 49.1, "Debye_temperature_from_the_elastic_constants_in_K": 274, "least_lattice_thermal_conductivity_at_300_K_by_Cahill's_model_in_W/(m_K)": 0.71, "lattice_thermal_conductivity_at_300_K_by_Slack's_formula_in_W/(m_K)": null}, "notes_on_the_results": {"notes": ["Sound, from the elastic constants by the DFT code's PBE: in a polycrystal 4.43 km/s lengthwise and 2.07 in shear, from a bulk modulus of 154 GPa, a shear modulus of 47.6 GPa and a density of 11.08 g/cm³. Its acoustic impedance is 49.1 MRayl.", "The three waves' speeds in km/s are 4.10, 2.60 and 2.60 along a. Over all directions they range from 1.48 to 4.78.", "Debye temperature: 274 K, from a mean speed of 2.29 km/s, which is over the single crystal's directions and weights the slowest waves most.", "Cahill's model gives 0.71 W/(m K) at 300 K for the conductivity that its lattice would have as a glass, which is roughly the least that it could have.", "In PBE it is a metal, whose electrons carry and scatter heat, so Slack's estimate is left out."]}, "run_times": {"this_calculation": ["PBE relaxation in a fixed cell for the elastic constants, 2 runs (4 atoms, 17×17×17 k-mesh, 3 steps): 41 to 44 s each on 16 vCPUs (Intel Xeon)."]}}